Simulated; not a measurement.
{"formula": "SrLaIn6", "space_group": "Pmm2", "property": "orbital make-up of the electronic states", "method": {"name": "r²SCAN, with Löwdin's projections of the states", "program": "our DFT code", "known_error": "In our tests on 61 crystals, our DFT code and VASP agreed within 0.05 eV on a centre and 1 point on a share nine times in ten, but another choice of orbitals often changes a share by 10 to 60% of itself, and typically moves a centre by 0.1 eV, or by 0.3 for an early metal's d and 0.7 for a metal's p."}, "notes": ["Our DFT code projects the states on free atoms' orbitals, made orthogonal by Löwdin's method, and our own script averages over energy, so counts and shares are approximate.", "A shell's centre is the mean energy of the middle 80% of its filled states, over all its element's atoms, and its marks are the means around their 10% and 90% points. Its count includes its share of the bonds, so a formally empty shell has one too.", "Energies are from the Fermi level, and states are counted down to −12 eV, or −17 for La 5d, In 5s and In 5p. A shell may have gaps between its marks, so its centre is a mean and needn't be a level. Weight in a distant band can pull a mark far out, and the centre too.", "Densities of states are of both spins, and are converged to about 5%, except beside narrow peaks and in dips. Those at the Fermi level are averaged over about 0.1 eV, so beside a steep edge they take in its tail.", "The rest of the states lies in shells that aren't named, such as most elements' outer s, or in no orbital, as between the atoms. Most metals' empty p shells aren't projected on, so their neighbours' counts and shares take in part of that weight.", "The empty d shell of Sr is projected on for the shares, and not for the counts.", "The d shells of Sr and La are wide enough to take in part of the neighbours' states, so their weight in the filled states and at the Fermi level can be too high.", "The f shell of La is empty in the free atom, so its count is mixed in from other states, and its weight in the filled states and at the Fermi level depends much on the projection.", "These states are calculated without spin–orbit coupling, which would split In 5p."], "structure": {"cell": {"a": 4.957, "b": 6.725, "c": 6.758}, "sites": [["Sr", "1a", 0, 0, 0], ["La", "1d", 0.5, 0.5, 0.2145], ["In", "1b", 0, 0.5, 0.8709], ["In", "1c", 0.5, 0, 0.3568], ["In", "2g", 0, 0.2648, 0.4626], ["In", "2h", 0.5, 0.2479, 0.7492]], "relaxed_in": "r²SCAN", "starting_structure": "a calculated one from the Alexandria database"}, "values": {"filled_shells": {"La 5d": {"electrons_per_atom": 2.3, "centre_eV": -1.96, "lower_mark_eV": -5.6, "upper_mark_eV": -0.3}, "La 4f": {"electrons_per_atom": 0.2, "centre_eV": -1.1, "lower_mark_eV": -3.6, "upper_mark_eV": -0.1}, "In 5s": {"electrons_per_atom": 1.2, "centre_eV": -5.25, "lower_mark_eV": -8.4, "upper_mark_eV": -1.7}, "In 5p": {"electrons_per_atom": 2.0, "centre_eV": -2.81, "lower_mark_eV": -7.0, "upper_mark_eV": -0.6}}, "states_at_the_fermi_level_per_eV_per_atom": 0.41, "mean_states_per_eV_per_atom_in_ranges_from_the_fermi_level": {"−1.5 to 0 eV": 0.51, "−0.3 to 0 eV": 0.46, "0 to 0.3 eV": 0.4, "0 to 1.5 eV": 0.59}, "shares_at_the_fermi_level_percent": {"In 5p": 51, "La 5d": 21, "Sr 4d": 11, "In 5s": 11, "La 4f": 3, "the rest": 3}, "states_at_the_fermi_level_per_eV_per_atom_of_its_element": {"Sr 4d": 0.36, "La 5d": 0.68, "La 4f": 0.1, "In 5s": 0.059, "In 5p": 0.27}}, "ground_state": {"method": "r²SCAN", "program": "our DFT code", "energy_above_hull_meV_per_atom": 61, "magnetic_order": "none"}, "notes_on_the_results": {"notes": ["Within 1.5 eV of the Fermi level the density of states, per eV and atom and averaged over about 0.1 eV, is highest (1.09) at the upper end of that range. Within 1.5 eV of the Fermi level it is lowest (0.26) at +0.40 eV."]}, "run_times": {"this_property": ["Our DFT code, r²SCAN single point with density of states, 2 runs (8 atoms, 252 k-points, 1,300-point k-mesh for the density of states): 74 s to 1.9 min each on 16 vCPUs (Intel Xeon).", "Of these, the runs added for the analysis of the shells (methods run: r²SCAN) used 20 vCPU-minutes.", "Of these, the runs added for the analysis of the Fermi level (methods run: r²SCAN) used 30 vCPU-minutes.", "A calculation may also rest on runs that weren't added for it."]}}